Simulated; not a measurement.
{"material": "amorphous Si₆₆La₃₄ oxynitride with 15% N", "nominal_atomic_percent": {"La": 12.58, "N": 9.45, "O": 53.55, "Si": 24.42}, "how_its_cells_were_made": "The learned potential PET-MAD-S 1.6 cooled 6 melts of about 100 atoms (starting temperature 3900 to 4400 K) at 85 to 97 K/ps, with its pressure corrected to DFT's, to 45% of their starting temperature, and then to 300 K in a few ps. VASP, in r²SCAN+rVV10 without spin, then relaxed each glass's atoms and volume at 0 K. Springs kept the hot anions from pairing. So fast a quench leaves more disorder than a real glass has, and the composition may really crystallise or unmix.", "cell": "Number 5 of 6. One cell's values scatter about the glass's.", "atoms_in_the_cell": {"La": 13, "N": 9, "O": 54, "Si": 24}, "structure": {"method": "A learned potential's quench, last relaxed in r²SCAN+rVV10 by our DFT code.", "cubic_cell_side_angstrom": 11.094, "positions_angstrom": {"La": [[4.54, 4.48, 8.69], [7.91, 4.63, 7.09], [10.84, 2.5, 9.36], [9.16, 10.09, 10.66], [6.0, 7.97, 9.96], [6.01, 9.03, 5.74], [4.55, 5.17, 4.86], [1.03, 7.45, 2.44], [2.13, 2.03, 3.6], [5.41, 1.8, 5.39], [2.28, 10.53, 0.56], [9.22, 4.01, 3.24], [10.68, 6.16, 9.89]], "N": [[7.65, 10.35, 4.43], [1.49, 7.13, 6.47], [4.73, 7.38, 0.89], [3.82, 1.12, 1.59], [4.49, 2.97, 10.65], [5.78, 3.92, 6.59], [9.8, 0.18, 5.93], [8.16, 2.05, 4.57], [9.77, 7.14, 6.97]], "O": [[6.63, 5.42, 9.53], [8.83, 8.09, 9.29], [2.26, 2.92, 7.85], [0.72, 1.08, 7.27], [2.27, 9.13, 5.09], [7.25, 10.4, 9.31], [6.65, 5.24, 3.55], [9.77, 1.59, 0.11], [10.21, 7.63, 0.84], [8.51, 6.83, 2.68], [0.29, 9.49, 7.03], [6.41, 1.87, 9.13], [9.79, 8.61, 4.74], [11.05, 10.77, 1.21], [2.07, 10.83, 3.17], [0.55, 4.17, 10.88], [9.0, 4.33, 9.4], [4.24, 9.78, 9.88], [7.72, 7.25, 5.04], [6.25, 1.06, 3.01], [9.34, 2.68, 7.06], [2.14, 8.2, 0.37], [1.06, 4.43, 5.67], [8.3, 9.34, 6.8], [4.05, 3.1, 4.14], [6.28, 0.95, 0.45], [3.47, 8.71, 2.87], [0.59, 7.83, 8.93], [3.43, 9.07, 7.45], [2.29, 5.86, 0.86], [0.53, 4.73, 8.23], [0.3, 5.01, 2.26], [2.0, 1.61, 10.77], [2.33, 6.13, 4.03], [3.76, 6.57, 9.74], [5.97, 7.85, 3.3], [7.64, 8.32, 0.63], [4.5, 10.49, 4.55], [2.43, 3.38, 1.52], [7.4, 0.94, 6.97], [4.24, 7.44, 5.71], [10.14, 0.03, 8.79], [5.41, 9.95, 1.71], [10.86, 2.16, 2.59], [2.93, 0.43, 8.39], [2.96, 1.32, 5.84], [10.96, 6.57, 4.45], [8.45, 5.71, 0.4], [9.1, 5.28, 5.08], [5.32, 10.88, 7.64], [8.78, 0.55, 2.25], [7.18, 3.39, 0.08], [6.92, 7.42, 7.64], [3.1, 5.12, 7.01]], "Si": [[8.43, 7.99, 7.74], [6.7, 0.46, 8.36], [5.37, 0.5, 1.73], [8.67, 7.2, 1.1], [7.15, 6.73, 3.59], [1.7, 4.37, 7.21], [6.03, 2.3, 10.69], [0.25, 7.9, 7.38], [10.22, 1.05, 1.59], [4.94, 8.44, 2.14], [7.79, 0.68, 3.55], [3.26, 2.3, 0.47], [2.3, 1.4, 7.26], [10.75, 10.94, 7.3], [3.94, 10.27, 8.4], [1.22, 6.01, 5.17], [2.87, 8.12, 6.22], [3.27, 7.02, 0.11], [8.97, 9.88, 5.34], [1.34, 4.52, 1.12], [7.76, 4.68, 10.4], [9.49, 6.97, 5.22], [3.12, 9.92, 3.97], [8.74, 1.54, 6.1]]}}, "density": {"method": "The volume that VASP's r²SCAN+rVV10 gave after the learned potential's quench.", "known_error": "It was 4% from the measured density (root mean square) in 45 oxide glasses and dense films.", "g_per_cm3": 4.22}, "thermal_conductivity": {"method": "Calculated by the harmonic theory of Allen and Feldman, in r²SCAN+rVV10 without spin, by our plane-wave PAW DFT code. That relaxed the cell's atoms again at its volume, to 0.003 eV/Å, and found its force constants by perturbation theory, at 500 eV and Γ. They were interpolated to 4×4×4 wavevectors, with the long-ranged forces of the Born charges. A mode's diffusivity sums its couplings to the others by the heat flux, and we gave that sum's delta function a Gaussian's standard deviation of 1.3 meV, which is four spacings of the lower half of the modes. The modes have Bose–Einstein statistics, and the structure is frozen at every temperature. Anharmonicity, the long free paths of sound waves, any electrons' heat and a film's interfaces are left out.", "known_error": "It usually reads low, and it failed its check on films. For about 55 bulk oxide glasses at room temperature, it gave a median 0.8 of the measured value, and 0.65 to 1.1 for eight in ten. About a quarter of those were measured as diffusivities, which we multiplied by our own heat capacities. For 19 oxide and nitride films the median was 0.8 too, but that range was 0.5 to 1.6, and it predicted the changes between one laboratory's films no better than assuming none. In–Zn and In–Ga–Zn oxides read 0.45 to 0.75, and no oxide of Hf or Zr could be checked. Other temperatures are nearly unchecked, and the cold values can be much lower still, as Si₃N₄'s was at 100 K.", "at_300_k_w_per_m_k": 0.704, "along_x_y_and_z_at_300_k_w_per_m_k": [0.697, 0.765, 0.649], "by_temperature_w_per_m_k": {"100 K": 0.357, "150 K": 0.488, "200 K": 0.583, "250 K": 0.652, "300 K": 0.704, "400 K": 0.773, "500 K": 0.815, "600 K": 0.842}}, "dielectric_response": {"method": "Perturbation theory in r²SCAN+rVV10 by our DFT code, on a shifted 2×2×2 mesh, with the ions' part from the harmonic modes at Γ. One soft mode can dominate that part in a cell.", "known_error": "These weren't themselves checked against measurements. In 356 oxide cells both constants were a median 2% above those of a method in VASP, whose static constant erred by about 25% against measured oxides. That one was 1.6 to 1.8 times too high for five of nine films with much La or Zr, and only 0.4 to 0.6 of the four highest measured constants, those of Nb₂O₅, SrTa₂O₆, LaLuO₃ and a bismuth borate.", "electronic_dielectric_constant": 3.3, "static_dielectric_constant": 12.5, "mean_born_charges_e": {"La": 3.98, "N": -2.38, "O": -2.01, "Si": 3.26}}, "run_times": ["r²SCAN+rVV10 relaxation, perturbation theory with a field and Allen–Feldman sums in our DFT code (100 atoms): 547 s on 16 vCPUs (AMD EPYC)."]}